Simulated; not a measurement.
{"formula": "Mg4Ag5Ga2", "space_group": "P2/m", "property": "optical response and colour of a metal", "method": {"name": "r²SCAN", "program": "dft", "known_error": "In our tests on 21 metals, its reflectance near 633 nm missed the measured one by 4 percentage points in the median, but by 19 to 28 in copper, TiN and AuAl₂, and in an earlier test by 38 in VN."}, "notes": ["The spectrum is that of independent particles, without local fields or spin–orbit coupling. The free electrons' damping isn't calculated, but taken as 0.1 eV. The transitions between bands are smeared by 0.1 eV, and their lifetimes, which would smooth peaks and dips, are left out.", "A reflectance is a flat surface's at normal incidence, and the colour is that of its mirror reflection in daylight. They and ε are means over polarisations. The film is free-standing and has that mean ε, and the sunlight is AM1.5G. The sphere is far smaller than the wavelength, and a value for a range is a mean over photon energy. The dip is the lowest clear local minimum from 390 to 750 nm, and its place is only rough.", "r²SCAN puts the filled d bands of Ag too high, so any transitions from them begin too low, in a true metal by some tenths of an eV.", "The lowest plasmon is taken as the first energy at which ε₁ rises through zero with an ε₂ under 2, or under 5 if that zero is sharp. The strongest peak of energy loss can lie far higher. Over 8 eV ε₁ often grazes zero, so the plasmon can be many eV wide, and another zero could have counted. Its energy hasn't been tested against measurement."], "values": {"unscreened_plasma_energy_of_free_electrons_eV": 5.46, "least_unscreened_plasma_energy_over_polarisations_eV": 4.95, "polarisation_of_plasmon_and_onset": "in the direction in which the crystal conducts best", "lowest_plasmon_eV": 9.47, "interband_onset_eV": null, "reflectance_percent": {"450 nm": 78, "550 nm": 78, "633 nm": 76, "650 nm": 75}, "permittivity_at_633_nm": {"ε1": -19, "ε2": 25}, "dip_in_reflectance": {"wavelength_nm": 720, "reflectance_percent": 74}, "interband_ε2": {"0.5 eV": 165, "0.75 eV": 97, "1 eV": 49, "1.25 eV": 34, "1.5 eV": 25, "2 eV": 24, "3 eV": 6.9, "5 eV": 2.5}, "plasmonic_quality_−ε1/ε2_at_633_nm": 0.79, "colour_CIELAB": {"L*": 91, "a*": -1, "b*": 0, "C*": 1}, "sunlight_absorbed_by_an_opaque_piece_percent": 21, "daylight_through_a_10_nm_film_percent": 17, "width_of_hyperbolic_range_eV": 0.0, "absorption_of_a_small_sphere_in_water_um2_per_um3": {"400 to 700 nm": 9.8, "700 to 1350 nm": 2.8}, "mean_interband_ε2_from_800_to_2500_nm": 66}, "structure": {"cell": {"a": 7.15, "b": 3.075, "c": 9.109, "beta": 93.86}, "sites": [["Mg", "2m", 0.2163, 0, 0.566], ["Mg", "2m", 0.3253, 0, 0.109], ["Ag", "1b", 0, 0.5, 0], ["Ag", "2n", 0.0687, 0.5, 0.3084], ["Ag", "2n", 0.3146, 0.5, 0.8374], ["Ga", "2n", 0.4381, 0.5, 0.366]], "relaxed_in": "r²SCAN", "starting_structure": "a calculated one from the Alexandria database"}, "ground_state": {"method": "r²SCAN", "program": "dft", "energy_above_hull_meV_per_atom": 50, "magnetic_order": "none"}, "notes_on_the_results": {"notes": ["The free electrons' plasma energy is 5.46 eV (6.0 along b, 5.4 at 17° from c and 4.9 at 13° from a). The plasmon is given for light polarised in the direction in which the crystal conducts best. With the transitions between bands, the lowest plasmon lies at 9.47 eV, where that polarisation's ε₁ rises through zero and ε₂, with the free electrons' part, is 1.2.", "For light polarised in the direction in which the crystal conducts best, the ε₂ of the transitions between bands is already over 1 at 0.3 eV, the lowest energy that is looked at, so no onset is given. A clear window, in which it stays under 1 just above the plasmon, is looked for only where the plasmon lies under 5 eV.", "At 633 nm, by axis, ε is −25 + 12i along b, −22 + 31i along c and −12 + 31i perpendicular to the bc plane. Depending on the polarisation, the reflectance runs from 68 to 85%, a contrast of 17 points.", "Between 0.5 and 5 eV, a small sphere of it in water absorbs with its most prominent peak at 4.83 eV, where its cross-section for each volume is 207 μm² per μm³ and ε is −2.9 + 2.0i for the polarisation that absorbs most. The sphere's plasmon needs ε₁ near −3.5 and a small ε₂."]}, "run_times": {"this_property": ["r²SCAN single point with independent-particle optics (11 atoms, 280 k-points, 140-point k-mesh for the optics, 141 bands, k·p interpolation between the k-points): 47 s on 16 vCPUs (Intel Xeon)."]}}